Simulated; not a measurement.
{"film": "Mo", "face": "Mo(110)", "precursor": "Mo(CH2CHCHCH2)3", "co_reactants": ["O2", "H2"], "about": "A calculated cycle of thermal atomic layer deposition (ALD), in growth on one face of the film itself, so it says nothing of nucleation on another material. Its values are calculated, and use a measurement only where they say so. The precursor and the process may never have been tried, and volatility wasn't calculated. * marks an adsorbed species, (g) a gas and (s) a solid. Formulas show which atoms are joined, and no multiple bonds.", "caveat": "In rev-vdW-DF2's tests of this slab with Cl, CO and an adatom, a finer k-mesh than the energies' moved an energy of adsorption by up to 0.03 eV (1.5%), a wider cell (where the site was the same) by 0.02 eV (0.8%), and more held layers by 0.02 eV (0.9%), where the percentages are of those energies' mean size.", "series": ["Thermal ALD on Mo(110) with O2 and then H2, in which the metal's precursor changes", "Thermal ALD on Mo(110) from Mo(CH2CHCHCH2)3, in which the co-reactant changes", "Thermal ALD from Mo(CH2CHCHCH2)3 and O2 and then H2, in which the film or its face changes"], "conditions": "Mo(CH2CHCHCH2)3 at 10 Pa for 2 s, then O2 at 100 Pa for 10 s, then H2 at 100 Pa for 10 s, each followed by 5 s in vacuum.", "method": {"slab": "The slab was cut from the crystal at rev-vdW-DF2's lattice (a = 3.149 Å), and is 6.7 Å thick, with its lowest 50% of atoms held.", "dft": "Plane-wave PAW DFT in our DFT code. Each adsorbed fragment and each step was calculated alone on a slab about 11 to 14 Å wide. Learned potentials proposed poses and paths, and rev-vdW-DF2 gave the structures and the adsorbates' harmonic vibrations. r²SCAN+rVV10, optB88-vdW and RPBE are single points on those. optB88-vdW is close kin to rev-vdW-DF2, so their agreement shows little. RPBE has no dispersion, and can leave a molecule unbound on those structures, which acts as a false barrier to its landing, so its kinetics means little for bulky precursors.", "network": "The steps were listed by rule: the loss of each ligand, the scissions of small fragments, chosen transfers of H and of ligands, and the ways to volatile products. A step outside that list may be faster. A metal complex or silane that any of our cycles doses is taken only in the pose in which it lands, even where a step makes it on the face. Some have a form that is lower by 0.2 to about 2 eV, so such a step can be far too slow. A larger ligand breaks down only by the one or two routes that a rough search with the learned potential PET-MAD found easiest, and takes H in one order. That choice matters: for one Ru precursor, adding other cycles' carbon fragments cut the growth 7 to 600 times, and the precursor's own deposition thousands of times.", "rates": "Harmonic transition-state theory, on the adsorbates' own modes less a saddle's lowest, with those under 50 cm⁻¹ raised to that, and ideal gases with their full entropy. There's no tunnelling, and equivalent paths count once. Diffusion and a molecule's landing in its adsorbed state are assumed to have no barrier. An atom joins or leaves a solid, with no barrier, as a bare adatom. On a flat face a lone one usually lies well above the solid, so the last ligand may leave more easily at a real step or island. A metal atom can also do so with one of the face's O, as at a kink, and in a further run with one halogen. Either can give etching, which may or may not be real. Where DFT's layers of a compound film's own elements, or of Al or Zn, gather into islands, atoms also pass straight between those and the solids, which can speed etching as well as growth, though a step's values are a lone adatom's. Other atoms first have to leave theirs.", "simulation": "Our own mean-field rate equations, with 15 sites a nm² and nothing fitted to measurements, ran from the clean face for up to 100 cycles. Residues can go on building up for thousands, so even a growth that isn't marked as still changing may later fall, or stop. By-products never return, one with a metal, Si or B but no C or H leaves no faster than its vapour pressure in that functional allows (where it isn't also a reactant, and the calculated solids and 100 Pa of O2 can make it up; RPBE's is often many powers of ten above the others', and can give false etching), and the face keeps its structure. In a cycle, residues stay on top and block the face, and a solid that their chemical potentials favour is only noted. The precursor was also run by itself, on the steps that all its cycles on this face share, and once more with its metal's carbides, nitrides, oxides and phosphides free to grow and one atomic layer of the film within reach. Any carbon of its own can also become graphite, with no barrier, in a third such run, and in no other. In those three its own O, and its N except on a nitride, are crowded as its other fragments are. No other solid has a surface of its own, so the model can miss the growth of an oxide that ends a real window. The cycles ended sooner only where they repeated exactly, or were very slow to integrate. Any others are marked as still changing if their deposit varied by over 5% plus 0.005 atoms a nm² in the last 30, unless they swing. A swing's mean can depend on the time steps. Bare foreign adatoms that are under 1e-20 a site name no solid, unless the face also holds islands of them, or bare carbon chains.", "crowding": "A fragment's binding weakens as in DFT's layers of it, or of one with the same two or more atoms other than H, and steeply beyond the densest, which a small cell can make too sharp for a large ligand. Any other, and NH3, is raised by the layer's spreading pressure times its van der Waals footprint, and if it's volatile by at most its binding. Any attraction in DFT's layers is left out, unless single atoms gather into islands. A gas with a calculated vapour pressure counts as volatile above 1e-4 Pa, a sharp switch that can itself start or stop the growth. Only this cycle's own layers lend their curves, so another cycle on this face may crowd the same fragment differently. A molecule that may lie on top of the layer takes almost no room, so one that evaporates slowly can pile up past a layer. A metal complex's saddle is raised as its reactants are, and any other by the mean of its two sides. There are no hydrogen bonds between unlike species, so NH3 and H2O are hindered too much. In 5678 of our rev-vdW-DF2 calculations of a fragment or a saddle in a layer of another, made after this rule was chosen, the mean rise was 0.52 eV, and 0.80 eV by this rule, whose mean error was 0.50 eV (77% of the rises' mean size). 40% of those layers were of O, CO, Cl or F, and 75% on pure metals. A full layer can jam, since a step's products need their whole size in it, which can give a false lack of growth. Growth can be very sensitive to those sizes: making one residue 7% smaller cut one cycle's a hundredfold, and giving fragments that differ only in H their own sizes, in place of one, moved some onsets by over 200 K, in several functionals alike. The model also assumes that H crowds only H, that bare metal atoms crowd only each other, that a co-reactant's own O, N, halogen, Si, B, Al or Zn species crowd only each other (but for O beside a halide or oxide precursor), and that all the rest crowd each other. In DFT's layers those groups do crowd each other. The assumption stands in for a real layer's defects and for reactions on top of it, so the groups' amounts can add up to more than a real face holds. One further run has a single group. Where a layer was calculated in two cells, and its lone fragment binds more strongly in the wider one than in the narrower, that gain is left out, as is any smaller repulsion."}, "checks_against_measurements": ["This model missed our pass mark against published processes (70% of each outcome right, and temperatures within 50 K, better than guessing their median and 75% in order). So did an earlier version, whose cases guided its changes. It ran at its own doses, on flat faces, and is fitted to no case, but wasn't built blind to any. Growth counted, self-limited or not, at any temperature that the paper tried, unless one foreign solid stayed favoured. The figures are rev-vdW-DF2's. Its new cases are too few for a pass. Of 6 processes that grew the metal, it grew it in 3, but all of those are just old cases with one more dose. In 6 that grew an oxide or a nitride, it grew no metal, but nothing else either. For 7 precursors, its temperatures of decomposition were a mean 219 K from the published ones (42% of the absolute temperature; +162 K with its sign), or 120 K (23%; +40 K) if their carbon can become graphite, against 85 K for guessing their median. Many of the published ones are only upper bounds, and one is disputed. On the old cases, which are no test of the changes, it grew the metal in 19 of the 24 that did (RPBE in 4, and rev-vdW-DF2 in 2 if every adsorbate crowds every other), and wrongly in 3 of the 11 that didn't. It was off by 78 K (16%; +58 K) in 18 lowest reported temperatures of growth, against 47 K for guessing, and by 267 K (50%; +255 K) in 8 of decomposition, or 126 K (24%; +37 K) with graphite, against 86 K. Temperatures outside 50 to 650 °C count as those ends, and without graphite 9 of the 15 precursors didn't decompose below 650 °C. Most of the processes that grew the metal burn the ligands of Ru, Rh or Ir, and none confirms the model's growth from a chloride, or of a silicide or an aluminide.", "Against the tabulated enthalpies of 26 whole reactions of 12 precursors (halides, carbonyls and RuO₄), for each molecule of precursor, the mean absolute error was 1.57 eV (47% of the mean size) in rev-vdW-DF2, 1.59 (47%) in r²SCAN+rVV10, 1.94 (57%) in optB88-vdW and 1.76 (52%) in RPBE. Every one was too far uphill in every method, so the methods' spread doesn't show this error. VASP repeated three of them in all but RPBE, and was a further 0.05 to 0.36 eV uphill (2% to 13% of the error). In rev-vdW-DF2, 93 differences between them of over 0.3 eV (5.1 on average) were 15% off, and 95% had the right sign. So rev-vdW-DF2 missed our pass mark (0.5 eV and 15%). For 3 that burn two precursors' ligands, the mean absolute error was 5.53 eV (8.9% of the mean size) in rev-vdW-DF2, 4.46 (7.1%) in r²SCAN+rVV10, 5.67 (9.1%) in optB88-vdW and 4.88 (7.8%) in RPBE. So rev-vdW-DF2 missed our pass mark (the same).", "Against 15 barriers of small molecules on Ru, Rh, Ir and NiAl, derived from measurements (three are those of functionals that match molecular beams, one of them RPBE), the mean absolute error was 0.41 eV (46% of the mean size) in rev-vdW-DF2, 0.50 (55%) in r²SCAN+rVV10, 0.35 (39%) in optB88-vdW and 0.16 (18%) in RPBE. On average rev-vdW-DF2 put the 7 from the gas 0.56 eV (77%) too low, the 5 splittings on the surface 0.29 eV (31%) too low and the 3 recombinations 0.28 eV (22%) too high. In rev-vdW-DF2, 29 differences between them of over 0.2 eV (0.87 on average) were 58% off, and 86% had the right sign. So rev-vdW-DF2 missed our pass mark (0.2 eV and 25%, with differences under 50% off and 85% right in sign). RPBE met it. Trends between faces are barely tested. No measured case had a halogen, a precursor or a large ligand, or was on Mo or a silicide.", "Against 9 binding energies of H, O and small molecules on Ru, Rh and Ir, derived from measurements, the mean absolute error was 0.33 eV (29% of the mean size) in rev-vdW-DF2, 0.49 (43%) in r²SCAN+rVV10, 0.33 (29%) in optB88-vdW and 0.29 (25%) in RPBE. In rev-vdW-DF2, all of them were too strong. RPBE's error is mostly that of NH₃ and two alkanes, which it binds too weakly or not at all. In rev-vdW-DF2, 7 differences between them of over 0.2 eV (0.61 on average) were 25% off, and 100% had the right sign. So rev-vdW-DF2 missed our pass mark (0.2 eV and 25%, with differences under 50% off and 85% right in sign). Trends between faces are barely tested. No measured case had a halogen, a precursor or a large ligand, or was on Mo or a compound."], "this_network": {"fragments": 58, "steps": {"with a saddle": 109, "with no saddle on their lowest proposed path": 1, "with an estimated top": 4, "left out for want of a value": 1}, "layers": 11, "left_out": ["Mo(CH2CHCHCH2)3* + O* → Mo(CH2CHCHCH2)2* + CH2CHCH(CH2)O*"]}, "how_steps_are_given": "Each functional's list is the reaction energy and the barrier (electronic, in eV), and log10 of the rate constant per second at 200, 300 and 400 °C. All are for the bare face, and count from reactants that lie apart, so crowding changes them. A rate is the constant times each reactant's coverage, and a landing's is for one site at its dose's pressure. The bonds and the prefactor are rev-vdW-DF2's, and the prefactor goes with the electronic barrier at 300 °C. The lists of fastest steps rank only scissions, chosen transfers and desorption, and not additions or most other reverse steps, which may be faster.", "cycle": {"simulation": "rev-vdW-DF2's at 375 °C", "outcome": "self-limited growth", "its last cycle's balance for each Mo atom, to two figures, without traces but with side reactions, which an endless supply of gas can make huge": "Mo(CH2CHCHCH2)3(g) + 11 O2(g) → Mo(s) + 0.43 CH2CHCHCH2(g) + 10 CO2(g) + 0.12 CO(g) + 6.9 H2(g) + 0.86 H2O(g)", "route": "One closed route along that cycle's net flows, for one unit of Mo. Others run beside it, so its net reaction needn't be the balance. On balance this route takes up no H2.", "net": {"reaction": "Mo(CH2CHCHCH2)3(g) + 12 O2(g) → Mo(s) + 12 CO2(g) + 9 H2(g)", "electronic energy, and free energy at 200, 300 and 400 °C with each gas at 1 bar, in eV": {"rev-vdW-DF2": [-48.33, -53.99, -54.91, -55.86], "r²SCAN+rVV10": [-47.2, -52.86, -53.78, -54.73], "optB88-vdW": [-48.56, -54.22, -55.14, -56.09], "RPBE": [-48.32, -53.98, -54.9, -55.85]}, "agreement": "The functionals agree on the sign at 300 °C, where they differ by up to 1.36 eV, or 2% of its mean size.", "by_other_methods": {"about": "Enthalpy at 298 K, partly from measurement. The gases and the solid's free atoms are in each method, in Gaussians, with rev-vdW-DF2's vibrations. The atoms condense by their elements' measured enthalpies of sublimation (CRC Handbook, 2000), and a compound forms from its elements in rev-vdW-DF2. It has no spin–orbit coupling, whose lowering of a heavy atom would put deposition further downhill. No rate or simulation uses it. Against the tabulated enthalpies of 12 reductions of gaseous halides and oxides by H₂, the mean absolute error was 0.46 eV (20% of the mean size) in ωB97M-V, 0.55 (23%) in ωB97M(2) and 0.35 (15%) in CCSD(T). So ωB97M-V missed our pass mark (0.5 eV and 15%). On the 26 reactions by which the slabs' methods were checked, the mean absolute error was 0.72 eV (21% of the mean size) in ωB97M-V, 0.85 (25%) in ωB97M(2) and 0.32 (9.4%) in CCSD(T). On the 3 that burn ligands, the mean absolute error was 1.68 eV (2.7% of the mean size) in ωB97M-V, 1.68 (2.7%) in ωB97M(2) and 0.32 (2.1%) in CCSD(T) (on the 1 that gave a value). No scored case had Rh or Ir.", "enthalpy_at_25_°C_eV": {"CCSD(T)": -52.2, "ωB97M-V": -51.79, "ωB97M(2)": -51.46}}}, "doses": [{"dose": "Mo(CH2CHCHCH2)3", "sum": "Mo(CH2CHCHCH2)3(g) → Mo(s) + 9 H2(g) + 6 C2*", "steps": [{"step": "Mo(CH2CHCHCH2)3(g) → Mo(CH2CHCHCH2)3*", "rev-vdW-DF2": [-6.94, 0.0, 3.7, 3.7, 3.6], "r²SCAN+rVV10": [-7.72, 0.0, 3.7, 3.7, 3.6], "optB88-vdW": [-6.38, 0.0, 3.7, 3.7, 3.6], "RPBE": [-3.65, 0.0, 3.7, 3.7, 3.6]}, {"step": "Mo(CH2CHCHCH2)3* → Mo(CH2CHCHCH2)2(CH2CHCCH2)* + H*", "rev-vdW-DF2": [-0.38, 0.52, 9.1, 9.9, 10.4], "r²SCAN+rVV10": [-0.42, 0.56, 8.7, 9.5, 10.1], "optB88-vdW": [-0.37, 0.55, 8.8, 9.6, 10.2], "RPBE": [-0.36, 0.55, 8.7, 9.6, 10.2], "bonds_at_the_saddle": "C–H 1.65 Å", "log10_prefactor": 14.4}, {"step": "Mo(CH2CHCHCH2)2(CH2CHCCH2)* → Mo(CH2CHCHCH2)2* + CH2CHCCH2*", "rev-vdW-DF2": [-0.36, 0.3, 10.4, 10.9, 11.2], "r²SCAN+rVV10": [-0.39, 0.3, 10.4, 10.9, 11.2], "optB88-vdW": [-0.43, 0.33, 10.1, 10.6, 11.0], "RPBE": [-0.52, 0.31, 10.3, 10.8, 11.1], "bonds_at_the_saddle": "Mo–C 3.28 Å", "log10_prefactor": 13.5}, {"step": "Mo(CH2CHCHCH2)2* → Mo(CH2CHCHCH2)(CH2CHCCH2)* + H*", "rev-vdW-DF2": [-0.32, 0.59, 8.1, 9.0, 9.6], "r²SCAN+rVV10": [-0.41, 0.62, 7.7, 8.7, 9.4], "optB88-vdW": [-0.28, 0.63, 7.7, 8.6, 9.3], "RPBE": [-0.23, 0.64, 7.5, 8.5, 9.2], "bonds_at_the_saddle": "C–H 1.67 Å", "log10_prefactor": 14.1}, {"step": "Mo(CH2CHCHCH2)(CH2CHCCH2)* → Mo(CH2CHCHCH2)* + CH2CHCCH2*", "rev-vdW-DF2": [-0.36, 0.72, 5.9, 7.2, 8.2], "r²SCAN+rVV10": [-0.39, 0.86, 4.4, 6.0, 7.2], "optB88-vdW": [-0.34, 0.63, 6.8, 8.0, 8.9], "RPBE": [-0.48, 0.67, 6.5, 7.7, 8.6], "bonds_at_the_saddle": "Mo–C 2.54 Å", "log10_prefactor": 13.6}, {"step": "CH2CHCCH2* → CH2CHCCH* + H*", "times": "3", "rev-vdW-DF2": [-0.73, 0.28, 11.3, 11.6, 11.9], "r²SCAN+rVV10": [-0.81, 0.28, 11.3, 11.6, 11.9], "optB88-vdW": [-0.67, 0.34, 10.6, 11.1, 11.5], "RPBE": [-0.69, 0.31, 11.0, 11.4, 11.7], "bonds_at_the_saddle": "C–H 1.49 Å", "log10_prefactor": 14.1}, {"step": "CH2CHCCH* → CHCHCCH* + H*", "times": "3", "rev-vdW-DF2": [-0.33, 0.51, 9.1, 9.9, 10.4], "r²SCAN+rVV10": [-0.38, 0.54, 8.8, 9.6, 10.2], "optB88-vdW": [-0.33, 0.54, 8.7, 9.5, 10.1], "RPBE": [-0.28, 0.55, 8.7, 9.5, 10.1], "bonds_at_the_saddle": "C–H 1.61 Å", "log10_prefactor": 14.3}, {"step": "CHCHCCH* → C2H2* + CHC*", "times": "3", "rev-vdW-DF2": [-0.95, 0.41, 8.9, 9.6, 10.1], "r²SCAN+rVV10": [-1.09, 0.4, 9.0, 9.7, 10.2], "optB88-vdW": [-0.95, 0.46, 8.4, 9.2, 9.8], "RPBE": [-0.97, 0.46, 8.4, 9.2, 9.8], "bonds_at_the_saddle": "C–C 1.85 Å", "log10_prefactor": 13.2}, {"step": "C2H2* → CHC* + H*", "times": "3", "rev-vdW-DF2": [-0.03, 1.07, 3.5, 5.3, 6.5], "r²SCAN+rVV10": [-0.08, 1.12, 3.0, 4.8, 6.1], "optB88-vdW": [-0.01, 1.1, 3.2, 5.0, 6.3], "RPBE": [0.01, 1.12, 3.0, 4.9, 6.2], "bonds_at_the_saddle": "C–H 1.69 Å", "log10_prefactor": 14.7}, {"step": "CHC* → C2* + H*", "times": "6", "rev-vdW-DF2": [-0.15, 1.0, 3.8, 5.5, 6.6], "r²SCAN+rVV10": [-0.21, 1.02, 3.6, 5.3, 6.5], "optB88-vdW": [-0.14, 1.05, 3.3, 5.1, 6.3], "RPBE": [-0.1, 1.05, 3.3, 5.0, 6.3], "bonds_at_the_saddle": "C–H 1.39 Å", "log10_prefactor": 14.3}, {"step": "2 H* → H2*, with no saddle by assumption", "times": "9", "note": "Many starts of H2* fell apart as they relaxed on the learned potential PET-MAD, so the simulation lets it split and rejoin with no saddle, beside any path that has one. DFT didn't test that.", "reaction_energy_eV": {"rev-vdW-DF2": 1.01, "r²SCAN+rVV10": 1.13, "optB88-vdW": 0.99, "RPBE": 0.95}}, {"step": "H2* → H2(g)", "times": "9", "rev-vdW-DF2": [0.4, 0.4, 10.5, 11.1, 11.6], "r²SCAN+rVV10": [0.49, 0.49, 9.5, 10.3, 10.9], "optB88-vdW": [0.35, 0.35, 11.0, 11.6, 11.9], "RPBE": [0.21, 0.21, 12.6, 12.8, 13.0], "log10_prefactor": 14.7}, {"step": "MoO(CH2CHCHCH2)* → MoO* + CH2CHCHCH2*", "rev-vdW-DF2": [0.51, 1.0, 2.9, 4.8, 6.1], "r²SCAN+rVV10": [0.53, 1.05, 2.3, 4.3, 5.7], "optB88-vdW": [0.48, 0.94, 3.5, 5.3, 6.5], "RPBE": [0.4, 0.87, 4.3, 5.9, 7.1], "bonds_at_the_saddle": "Mo–C 3.02 Å", "log10_prefactor": 13.6}, {"step": "CH2CHCHCH2* → CH2CHCCH2* + H*", "rev-vdW-DF2": [-0.56, 0.35, 10.6, 11.1, 11.4], "r²SCAN+rVV10": [-0.62, 0.37, 10.4, 10.9, 11.3], "optB88-vdW": [-0.55, 0.38, 10.3, 10.8, 11.2], "RPBE": [-0.54, 0.38, 10.3, 10.8, 11.2], "bonds_at_the_saddle": "C–H 1.64 Å", "log10_prefactor": 14.2}, {"step": "MoO* → Mo(s) + O*, as at a kink, with no saddle by assumption", "reaction_energy_eV": {"rev-vdW-DF2": -1.58, "r²SCAN+rVV10": -1.63, "optB88-vdW": -1.51, "RPBE": -1.52}}, {"step": "Mo(CH2CHCHCH2)* + O* → MoO(CH2CHCHCH2)*", "note": "Its lowest proposed path had no saddle. Any further barrier is the height of a pose on that path over the lowest one.", "rev-vdW-DF2": [0.01, 0.72, 5.6, 7.1, 8.1], "r²SCAN+rVV10": [-0.03, 0.72, 5.7, 7.1, 8.2], "optB88-vdW": [0.03, 0.7, 5.8, 7.3, 8.3], "RPBE": [0.13, 0.74, 5.5, 7.0, 8.0], "log10_prefactor": 13.5}]}, {"dose": "O2", "sum": "12 O2(g) + 6 C2* → 12 CO2(g)", "steps": [{"step": "O2(g) → O2*", "times": "12", "rev-vdW-DF2": [-1.65, 0.0, 5.2, 5.1, 5.1], "r²SCAN+rVV10": [-1.42, 0.0, 5.2, 5.1, 5.1], "optB88-vdW": [-1.7, 0.0, 5.2, 5.1, 5.1], "RPBE": [-1.24, 0.0, 5.2, 5.1, 5.1]}, {"step": "O2* → 2 O*, with no saddle by assumption", "times": "12", "note": "Many starts of O2* fell apart as they relaxed on the learned potential PET-MAD, so the simulation lets it split and rejoin with no saddle, beside any path that has one. DFT didn't test that.", "reaction_energy_eV": {"rev-vdW-DF2": -6.85, "r²SCAN+rVV10": -7.38, "optB88-vdW": -6.89, "RPBE": -6.29}}, {"step": "C2* + O* → CCO*", "times": "6", "rev-vdW-DF2": [2.17, 2.7, -15.2, -10.2, -6.7], "r²SCAN+rVV10": [2.36, 2.87, -17.0, -11.7, -8.0], "optB88-vdW": [2.22, 2.74, -15.7, -10.6, -7.0], "RPBE": [1.98, 2.7, -15.2, -10.2, -6.7], "bonds_at_the_saddle": "C–O 1.58 Å", "log10_prefactor": 13.5}, {"step": "CCO* → CO* + C*", "times": "6", "rev-vdW-DF2": [-0.3, 0.84, 4.9, 6.4, 7.5], "r²SCAN+rVV10": [-0.37, 0.89, 4.4, 6.1, 7.2], "optB88-vdW": [-0.3, 0.79, 5.4, 6.9, 7.9], "RPBE": [-0.23, 0.64, 7.0, 8.2, 9.1], "bonds_at_the_saddle": "C–C 1.78 Å", "log10_prefactor": 13.9}, {"step": "C* + O* → CO*", "times": "6", "rev-vdW-DF2": [1.73, 2.56, -13.8, -9.0, -5.7], "r²SCAN+rVV10": [1.88, 2.79, -16.1, -11.0, -7.4], "optB88-vdW": [1.71, 2.54, -13.5, -8.8, -5.5], "RPBE": [1.4, 2.42, -12.3, -7.8, -4.7], "bonds_at_the_saddle": "C–O 1.88 Å", "log10_prefactor": 13.5}, {"step": "CO* + O* → CO2*", "times": "12", "rev-vdW-DF2": [1.47, 1.74, -5.9, -2.7, -0.4], "r²SCAN+rVV10": [1.56, 1.86, -7.2, -3.8, -1.3], "optB88-vdW": [1.51, 1.76, -6.1, -2.8, -0.5], "RPBE": [1.58, 1.77, -6.2, -2.9, -0.6], "bonds_at_the_saddle": "C–O 1.66 Å", "log10_prefactor": 12.6}, {"step": "CO2* → CO2(g)", "times": "12", "rev-vdW-DF2": [1.55, 1.55, 0.1, 3.0, 5.0], "r²SCAN+rVV10": [1.77, 1.77, -2.2, 1.0, 3.3], "optB88-vdW": [1.54, 1.54, 0.2, 3.1, 5.1], "RPBE": [0.58, 0.58, 10.5, 11.6, 12.3], "log10_prefactor": 16.7}]}]}, "competing_reactions": {"fastest_steps_of_each_reactant_and_ligand": {"Mo(CH2CHCHCH2)3*": [{"step": "Mo(CH2CHCHCH2)3* → Mo(CH2CHCHCH2)2(CH2CHCCH2)* + H*", "values": "as above"}, {"step": "Mo(CH2CHCHCH2)3* → Mo(CH2CHCHCH2)2* + CH2CHCHCH2*", "rev-vdW-DF2": [-0.17, 0.88, 4.5, 6.1, 7.3], "r²SCAN+rVV10": [-0.2, 0.94, 3.8, 5.6, 6.8], "optB88-vdW": [-0.26, 0.84, 4.9, 6.5, 7.6], "RPBE": [-0.35, 0.78, 5.6, 7.0, 8.0], "bonds_at_the_saddle": "Mo–C 3.18 Å", "log10_prefactor": 13.9}, {"step": "Mo(CH2CHCHCH2)3* + O* → Mo(CH2CHCHCH2)2(CH2CHCCH2)* + OH*", "rev-vdW-DF2": [0.74, 2.7, -14.9, -10.0, -6.6], "r²SCAN+rVV10": [0.75, 2.81, -16.1, -11.0, -7.4], "optB88-vdW": [0.75, 2.71, -15.0, -10.1, -6.7], "RPBE": [0.75, 2.73, -15.2, -10.3, -6.8], "bonds_at_the_saddle": "C–H 1.53 Å, H–O 1.17 Å", "log10_prefactor": 13.7}, {"step": "Mo(CH2CHCHCH2)3* → Mo(CH2CHCHCH2)3(g)", "rev-vdW-DF2": [6.94, 6.94, -58.4, -44.8, -35.3], "r²SCAN+rVV10": [7.72, 7.72, -66.8, -51.7, -41.1], "optB88-vdW": [6.38, 6.38, -52.4, -39.8, -31.0], "RPBE": [3.65, 3.65, -23.3, -15.8, -10.6], "log10_prefactor": 16.2}], "O2*": [{"step": "O2* → 2 O*", "rev-vdW-DF2": [-6.85, 0.08, 11.6, 11.7, 11.8], "r²SCAN+rVV10": [-7.38, 0.05, 11.9, 12.0, 12.1], "optB88-vdW": [-6.89, 0.08, 11.6, 11.8, 11.9], "RPBE": [-6.29, 0.14, 11.0, 11.2, 11.4], "bonds_at_the_saddle": "O–O 1.30 Å", "log10_prefactor": 12.4}, {"step": "O2* → O2(g)", "rev-vdW-DF2": [1.65, 1.65, -1.2, 1.7, 3.7], "r²SCAN+rVV10": [1.42, 1.42, 1.2, 3.7, 5.4], "optB88-vdW": [1.7, 1.7, -1.8, 1.2, 3.3], "RPBE": [1.24, 1.24, 3.1, 5.3, 6.8], "log10_prefactor": 16.2}], "H2*": [{"step": "H2* → 2 H*", "rev-vdW-DF2": [-1.01, 0.07, 12.9, 12.9, 13.0], "r²SCAN+rVV10": [-1.13, 0.05, 13.0, 13.1, 13.1], "optB88-vdW": [-0.99, 0.09, 12.7, 12.8, 12.8], "RPBE": [-0.95, 0.07, 12.9, 12.9, 12.9], "bonds_at_the_saddle": "H–H 1.02 Å", "log10_prefactor": 13.5}, {"step": "H2* → H2(g)", "values": "as above"}], "CH2CHCHCH2*": [{"step": "CH2CHCHCH2* → CH2CHCCH2* + H*", "values": "as above"}, {"step": "CH2CHCHCH2* + O* → CH2CHCCH2* + OH*", "rev-vdW-DF2": [0.56, 1.38, -0.5, 1.9, 3.6], "r²SCAN+rVV10": [0.55, 1.47, -1.5, 1.0, 2.9], "optB88-vdW": [0.57, 1.43, -1.1, 1.4, 3.2], "RPBE": [0.57, 1.42, -1.0, 1.5, 3.2], "bonds_at_the_saddle": "C–H 1.59 Å, H–O 1.28 Å", "log10_prefactor": 14.0}, {"step": "CH2CHCHCH2* → CH2CHCHCH2(g)", "rev-vdW-DF2": [2.9, 2.9, -13.1, -7.6, -3.7], "r²SCAN+rVV10": [3.27, 3.27, -17.0, -10.8, -6.5], "optB88-vdW": [2.67, 2.67, -10.7, -5.6, -2.0], "RPBE": [1.49, 1.49, 1.9, 4.8, 6.8], "log10_prefactor": 17.9}]}, "the_precursor_alone": {"about": "One dose and purge of the precursor on the clean face at 400 °C, in rev-vdW-DF2's simulation.", "gases_given_off_less_taken_up_per_nm2": {"H2(g)": 11, "Mo(CH2CHCHCH2)3(g)": -1.2, "CH2CHCHCH2(g)": 0.034}, "left_on_each_nm2": {"C2*": 6.7, "C*": 0.86}, "one_of_its_routes": "Mo(CH2CHCHCH2)3(g) → Mo(s) + 9 H2(g) + 6 C2*", "steps": [{"step": "Mo(CH2CHCHCH2)3(g) → Mo(CH2CHCHCH2)3*", "values": "as above"}, {"step": "Mo(CH2CHCHCH2)3* → Mo(CH2CHCHCH2)2(CH2CHCCH2)* + H*", "values": "as above"}, {"step": "Mo(CH2CHCHCH2)2(CH2CHCCH2)* → Mo(CH2CHCHCH2)2* + CH2CHCCH2*", "values": "as above"}, {"step": "Mo(CH2CHCHCH2)2* → Mo(CH2CHCHCH2)(CH2CHCCH2)* + H*", "values": "as above"}, {"step": "Mo(CH2CHCHCH2)(CH2CHCCH2)* → Mo(CH2CHCHCH2)* + CH2CHCCH2*", "values": "as above"}, {"step": "Mo(CH2CHCHCH2)* → Mo* + CH2CHCHCH2*", "rev-vdW-DF2": [0.05, 0.66, 5.9, 7.2, 8.2], "r²SCAN+rVV10": [0.04, 0.72, 5.4, 6.8, 7.8], "optB88-vdW": [0.04, 0.56, 7.0, 8.1, 8.9], "RPBE": [0.0, 0.56, 7.0, 8.2, 9.0], "bonds_at_the_saddle": "Mo–C 2.94 Å", "log10_prefactor": 13.1}, {"step": "CH2CHCHCH2* → CH2CHCCH2* + H*", "values": "as above"}, {"step": "CH2CHCCH2* → CH2CHCCH* + H*", "times": "3", "values": "as above"}, {"step": "CH2CHCCH* → CHCHCCH* + H*", "times": "3", "values": "as above"}, {"step": "CHCHCCH* → C2H2* + CHC*", "times": "3", "values": "as above"}, {"step": "C2H2* → CHC* + H*", "times": "3", "values": "as above"}, {"step": "CHC* → C2* + H*", "times": "6", "values": "as above"}, {"step": "2 H* → H2*, with no saddle by assumption", "times": "9", "values": "as above"}, {"step": "H2* → H2(g)", "times": "9", "values": "as above"}, {"step": "Mo* → Mo(s)", "reaction_energy_eV": {"rev-vdW-DF2": -1.12, "r²SCAN+rVV10": -1.18, "optB88-vdW": -1.03, "RPBE": -0.99}}]}, "by_thermodynamics": {"about": "Each reactant's most favourable overall reaction by itself or with the film, whatever its rate, among the calculated solids and this network's gases, by rev-vdW-DF2's free energy at 300 °C.", "Mo(CH2CHCHCH2)3": {"reaction": "23 Mo(s) + Mo(CH2CHCHCH2)3(g) → 12 Mo2C(s) + 9 H2(g)", "electronic energy, and free energy at 200, 300 and 400 °C with each gas at 1 bar, in eV": {"rev-vdW-DF2": [-8.27, -14.92, -15.85, -16.83], "r²SCAN+rVV10": [-6.87, -13.52, -14.46, -15.43], "optB88-vdW": [-7.61, -14.26, -15.19, -16.16], "RPBE": [-5.24, -11.89, -12.82, -13.8]}, "agreement": "The functionals agree on the sign at 300 °C, where they differ by up to 3.03 eV, or 21% of its mean size."}, "O2": {"reaction": "Mo(s) + O2(g) → MoO2(s)", "electronic energy, and free energy at 200, 300 and 400 °C with each gas at 1 bar, in eV": {"rev-vdW-DF2": [-6.27, -5.32, -5.13, -4.94], "r²SCAN+rVV10": [-6.48, -5.53, -5.34, -5.15], "optB88-vdW": [-6.56, -5.61, -5.42, -5.23], "RPBE": [-5.19, -4.23, -4.04, -3.86]}, "agreement": "The functionals agree on the sign at 300 °C, where they differ by up to 1.38 eV, or 28% of its mean size."}, "H2": "none"}, "decomposition_in_the_gas": {"method": "Single points in Gaussian bases in our DFT code, on PBE0-D3(BJ) structures, for the single steps that a search with the learned potential OrbMol-v2 found likeliest. Saddles have transition-state theory's rates, and bonds that break without one a ceiling, from rejoining at every collision. The rates are for 10 Pa of the vapour in 100 Pa of N2, and are forward ones alone, so less is lost where the products rejoin. Surfaces, chains and routes of several steps aren't counted, and can be far faster. Against 5 measured rates of silanes' and aluminium alkyls' eliminations at high pressure, the rates were off by a mean factor of 18.1 in ωB97M-V, 19.8 in PBE0-D3(BJ) and 86.0 in r²SCAN-D4. As free-energy barriers, in ωB97M-V, 8 differences between them of over 0.2 eV (0.68 on average) were 29% off, and 100% had the right sign. So ωB97M-V missed our pass mark (tenfold, with differences under 50% off and 85% right in sign). No transition metal's rate was checked, nor the slowing at low pressure. These rates aren't in the simulation.", "Mo(CH2CHCHCH2)3": {"fastest_at_400_°C": "Mo(CH2CHCHCH2)3 → Mo(CH2CHCHCH2)2 + CH2CHCHCH2", "doubts": ["Some of these results are doubtful; see the notes after them."], "log10 of a ceiling on the calculated channels' forward rate per second at 200, 300 and 400 °C": {"ωB97M-V": [4.3, 6.0, 6.5], "PBE0-D3(BJ)": [4.0, 5.9, 6.5], "r²SCAN-D4": [4.0, 5.9, 6.5], "ωB97M(2)": [-1.0, 2.9, 5.4], "CCSD(T)": [1.0, 4.5, 6.1]}, "notes_on_the_results": {"doubts": ["The fastest channel, Mo(CH2CHCHCH2)3 → Mo(CH2CHCHCH2)2 + CH2CHCHCH2, needs a change of spin, so its real rate may be lower by many powers of ten.", "ωB97M-V's energy of Mo(CH2CHCHCH2)3 → Mo(CH2CHCHCH2)2 + CH2CHCHCH2 is 32 kJ/mol below CCSD(T)'s 198 (both electronic), so the main value is unsure.", "The energy of Mo(CH2CHCHCH2)3 → Mo(CH2CHCHCH2)2 + CH2CHCHCH2 by ωB97M(2) lies 47 kJ/mol outside the other functionals' 165 to 169 (all electronic). Either side may be wrong."]}}, "O2": {"fastest_at_400_°C": "O2 → 2 O", "log10 of a ceiling on the calculated channels' forward rate per second at 200, 300 and 400 °C": {"ωB97M-V": [-48.3, -38.7, -32.0], "PBE0-D3(BJ)": [-49.1, -39.4, -32.5], "r²SCAN-D4": [-51.4, -41.2, -34.1], "ωB97M(2)": [-47.9, -38.4, -31.7], "CCSD(T)": [-45.8, -36.6, -30.2]}}, "H2": {"fastest_at_400_°C": "H2 → 2 H", "log10 of a ceiling on the calculated channels' forward rate per second at 200, 300 and 400 °C": {"ωB97M-V": [-39.8, -31.6, -25.8], "PBE0-D3(BJ)": [-38.0, -30.1, -24.5], "r²SCAN-D4": [-39.4, -31.3, -25.6], "ωB97M(2)": [-39.8, -31.6, -25.8], "CCSD(T)": [-40.2, -31.9, -26.1]}}}}, "simulated_growth": {"about": "Simulated every 25 °C. Growth is the metal's atoms a nm² in the last cycle, and counts from 0.15. It's unlimited, as in chemical vapour deposition, if it's over 30 or if a dose of the precursor by itself still deposits over a quarter as much after 200 to 1,900 s of it, on the shared steps, which lack any traps or routes that this cycle's add. That deposit may then still be changing, by tenfold or more. What one reactant deposits otherwise is named at about that share, and etching is a net loss of the metal. Such rates assume an endless supply of gas. Self-limited growth needn't be saturated, since the cycle may clear the residues that stop a reactant by itself. A window is where growth is self-limited, the metal's share of the deposit is within 9 at.% of the film's, the precursor doesn't go on depositing with its residues, and no foreign solid is named. One is named only if it's favoured at the end of every dose (in unlimited growth, of the precursor's), among the elements and the incomplete set of compounds, nearly all binary, that were calculated. The face also has to hold over one atom a nm² of each of its foreign elements, even if only in whole ligands, so a solid may be favoured within a window too. Of several, the one that gains most for each of its atoms is named, though another may be more stable. Wherever growth passed those tests as self-limited, up to five cycles were also run with the precursor's dose 100 times as long, and likewise with that of any co-reactant with Al or Zn. The precursor's part of a deposit is its metal, and that co-reactant's is all the rest. Unless that part was then under 4.5 atoms a nm², or under 7.5 times the usual growth, whole runs followed with the dose 10 and 100 times as long, and one that swings gives its mean. A rise from one length to the next is steep if each usual dose's length adds over 0.15 atoms a nm², and over a quarter of the usual growth. Growth doesn't count as self-limited where that part passes 45 atoms a nm² (80 for the precursor on a metal, with a co-reactant of Si or B, or with one of Al or Zn where the precursor alone deposits under 0.15) with or after a steep rise, even if it then levels off. Where the hundredfold dose gave under 45, but over 13.5 and over 22.5 times the usual growth, a dose 1,000 times as long was run too, which counts only if its own rise is steep. All those runs start from the clean face, which a longer dose can poison sooner, so a rise can be missed. The amounts are given up to 400 °C, and not for the further runs. All four functionals put every checked deposition from a halide, a carbonyl or RuO4 too far uphill, by about half of its enthalpy's mean size, so a lack of growth, or etching, may be false even where they agree.", "doubt": "As the precursor lands, a ligand already lets go of much of its hold on the metal, so its binding includes that, and its first barriers aren't those of the whole molecule. Whether a search finds such a form is partly chance, and can make similar precursors' binding differ by over 2 eV. The precursor's carbon has no sink in the model's main runs, so any that stays shuts the face, and limits the growth by assumption. A lack of deposition by the precursor alone, or a window's upper end, is therefore no sign that it's stable. In the other limit, if its carbon can also become graphite with no barrier, which may be too easy, the precursor alone first goes on depositing at 125 °C in rev-vdW-DF2. Only bare C atoms and chains become graphite, so any other fragments can jam the face, and delay that by over 100 K. Near or below the simulated amounts of O*, DFT's layers rebuild the face or react, so their saturation is unsure, and a real face may go on reacting. Whether rev-vdW-DF2 has a window rests on which adsorbates are assumed to crowd each other.", "rev-vdW-DF2": {"outcomes": {"50 to 250 °C": "no growth of Mo, with solid MoO2 favoured", "275 to 325 °C": "self-limited growth, with solid MoO2 favoured", "350 to 650 °C": "self-limited growth"}, "°C": [100, 150, 200, 250, 300, 350, 400], "Mo in a cycle": [0, 0, 0, 0, 1.1, 1.6, 1.3], "Mo from the precursor alone, with no sink for its carbon": [0.028, 0, 0, 0, 0, 0, 0], "Mo from the precursor alone, if its residues can form solids, and its carbon graphite, with no barrier": [0.13, 3.5, 5.6, 1800, 140000, 130000, 130000], "still_changing_in_the_last_cycle": "275 to 300 °C", "earlier_cycles_that_did_grow_where_the_last_doesn't,_if_ten_or_more": {"250 °C": 20}, "C left in broken ligands by its first dose": [9.1, 14, 14, 14, 14, 14, 14], "at_250_°C_where_the_cycles_give_no_growth": {"left_on_each_nm2": {"O*": 14, "MoO(CH2CHCHCH2)*": 2.2}}}, "r²SCAN+rVV10": {"outcomes": {"50 to 275 °C": "no growth of Mo, with solid MoO2 favoured", "300 to 375 °C": "self-limited growth, with solid MoO2 favoured", "400 to 650 °C": "self-limited growth"}, "°C": [100, 150, 200, 250, 300, 350, 400], "Mo in a cycle": [0, 0, 0, 0, 0.49, 1.6, 1.4], "Mo from the precursor alone, with no sink for its carbon": [0, 0, 0, 0, 0, 0, 0], "Mo from the precursor alone, if its residues can form solids, and its carbon graphite, with no barrier": [0, 3.4, 3.5, 8.1, 1800, 130000, 130000], "still_changing_in_the_last_cycle": "275 to 325 °C", "earlier_cycles_that_did_grow_where_the_last_doesn't,_if_ten_or_more": {"275 °C": 71}, "C left in broken ligands by its first dose": [8.7, 11, 14, 14, 14, 14, 14], "at_275_°C_where_the_cycles_give_no_growth": {"left_on_each_nm2": {"O*": 14, "MoO(CH2CHCHCH2)*": 2.2, "H*": 0.57}, "most_limiting_step": "The face is still slowly filling with C, of which the doses remove less than they bring."}}, "optB88-vdW": {"outcomes": {"50 to 300 °C": "no growth of Mo, with solid MoO2 favoured", "325 to 350 °C": "self-limited growth, with solid MoO2 favoured", "375 to 650 °C": "self-limited growth"}, "°C": [100, 150, 200, 250, 300, 350, 400], "Mo in a cycle": [0, 0, 0, 0, 0, 1.7, 1.6], "Mo from the precursor alone, with no sink for its carbon": [0, 0, 0, 0, 0, 0, 0], "Mo from the precursor alone, if its residues can form solids, and its carbon graphite, with no barrier": [2.7, 3.7, 780, 15000, 120000, 130000, 130000], "earlier_cycles_that_did_grow_where_the_last_doesn't,_if_ten_or_more": {"300 °C": 10}, "C left in broken ligands by its first dose": [14, 14, 14, 14, 14, 14, 14], "at_300_°C_where_the_cycles_give_no_growth": {"left_on_each_nm2": {"O*": 14, "MoO(CH2CHCHCH2)*": 2.2}}}, "RPBE": {"outcomes": {"50 to 225 °C": "no growth of Mo, with solid Mo4O11 favoured", "250 to 275 °C": "self-limited growth, with solid Mo4O11 favoured", "300 to 650 °C": "self-limited growth"}, "°C": [100, 150, 200, 250, 300, 350, 400], "Mo in a cycle": [0, 0, 0, 0.44, 1.5, 1.5, 1.5], "Mo from the precursor alone, with no sink for its carbon": [0, 0, 0, 0, 0, 0, 0], "Mo from the precursor alone, if its residues can form solids, and its carbon graphite, with no barrier": [4.9, 120, 2100, 20000, 110000, 130000, 130000], "still_changing_in_the_last_cycle": "225 to 275 °C", "earlier_cycles_that_did_grow_where_the_last_doesn't,_if_ten_or_more": {"125 °C": 18, "150 °C": 28, "175 °C": 36, "200 °C": 60, "225 °C": 84}, "C left in broken ligands by its first dose": [12, 12, 12, 12, 12, 12, 12], "at_225_°C_where_the_cycles_give_no_growth": {"left_on_each_nm2": {"O*": 14, "MoO(CH2CHCHCH2)*": 2.2}, "most_limiting_step": "The face is still slowly filling with C, of which the doses remove less than they bring."}}, "rev-vdW-DF2, if every adsorbate crowds every other": {"50 to 150 °C": "no growth of Mo, with solid C favoured", "175 to 650 °C": "no growth of Mo, with solid MoO2 favoured"}}, "one_simulated_cycle": {"about": "Cycle 3 of rev-vdW-DF2's simulation at 375 °C, on each nm². Only the largest amounts are given.", "doses": [{"dose": "Mo(CH2CHCHCH2)3", "gases_given_off_less_taken_up": {"H2(g)": 11, "Mo(CH2CHCHCH2)3(g)": -1.4, "CH2CHCHCH2(g)": 0.59, "CO(g)": 0.035}, "left_after_its_purge": {"O*": 14, "C2*": 6.7, "C*": 0.78}}, {"dose": "O2", "gases_given_off_less_taken_up": {"O2(g)": -15, "CO2(g)": 14, "CO(g)": 0.14}, "left_after_its_purge": {"O*": 16}}, {"dose": "H2", "gases_given_off_less_taken_up": {"H2(g)": -1.2, "H2O(g)": 1.2}, "left_after_its_purge": {"O*": 14}}]}, "simulated_window_up_to_400_°C": {"rev-vdW-DF2": "350 to 400 °C", "r²SCAN+rVV10": "400 °C", "optB88-vdW": "375 to 400 °C", "RPBE": "300 to 400 °C", "agreement": "All have one, and share 400 °C.", "rev-vdW-DF2, if every adsorbate crowds every other": "none", "rev-vdW-DF2, if the steps whose tops weren't found have no barrier": "350 to 400 °C", "what the precursor's own deposition leaves of each window if its carbon can also become graphite with no barrier": {"rev-vdW-DF2": "none", "r²SCAN+rVV10": "none", "optB88-vdW": "none", "RPBE": "none"}, "caveat": "Within rev-vdW-DF2's window, a long dose of the precursor by itself favours solid C. It might go on decomposing on that solid, which the model can't show, so a real window may end far lower.", "solids_within_a_cycle": "At 375 °C rev-vdW-DF2 favours solid C after Mo(CH2CHCHCH2)3, by 0.57 eV an atom; and MoO2 after O2, by 1.53 eV an atom; and MoO2 after H2, by 0.14 eV an atom. The model keeps such atoms on top, for another dose to remove, so a real film may be less pure, or that solid.", "self-limited growth, without the window's other conditions": {"rev-vdW-DF2": "275 to 400 °C", "r²SCAN+rVV10": "300 to 400 °C", "optB88-vdW": "325 to 400 °C", "RPBE": "250 to 400 °C"}}}